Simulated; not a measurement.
{"formula": "La5ZnGa2", "space_group": "I4/mcm", "property": "magnetic moments under pressure", "method": {"name": "r²SCAN, from cells of slightly less and more volume with the shape and atoms relaxed, at 0 K", "program": "dft", "known_error": "In our tests of r²SCAN on three strongly magnetic metals, the net moment's fall with pressure was within 12% of the measured one in two of them, but three times too small in YFe₂, and in 29 crystals whose d ln m/d ln V was 1 or more, another meta-GGA found no magnetic order in half, and typically differed by a factor of two in the rest."}, "caution": "The crystal's structure or ground state is in some doubt; see the notes after the results.", "values": {"log_moment_slope_with_log_volume": 0.46, "hydrostatic_bulk_modulus_GPa": 37.2}, "structure": {"cell": {"a": 7.974, "c": 15.076}, "sites": [["La", "4c", 0, 0, 0], ["La", "16l", 0.1765, 0.6765, 0.1502], ["Zn", "4a", 0, 0, 0.25], ["Ga", "8h", 0.3863, 0.8863, 0]], "relaxed_in": "r²SCAN", "starting_structure": "a calculated one from the Alexandria database"}, "ground_state": {"method": "r²SCAN", "program": "dft", "energy_above_hull_meV_per_atom": 41, "magnetic_order": "ferromagnetic", "kind_of_order_is_decided_in_this_method": false}, "notes_on_the_results": {"notes": ["With 2% less and more volume (steps of 0.02 in ln V), and the shape and atoms relaxed, in the same magnetic order, the pressure changes by +0.77 and −0.71 GPa, which is a bulk modulus of 37.2 GPa. Each 1% of volume changes a by 0.15% and c by 0.70%.", "The integral of the spin density's size, which is 0.20 μB per atom, changes by −1.06% when squeezed and by +0.76% when stretched, so d ln m/d ln V is 0.46. The net moment changes by +0.012 and −0.026 μB per formula unit.", "The remaining notes are on the crystal's structure and ground state.", "Started from a learned potential's guess instead, DFT relaxes the crystal into another form, with space group I4/mcm and 29.32 Å³ per atom, which is 22 meV per atom lower, and which the energy above the hull doesn't count.", "DFT often gives a metal weak moments that the real one lacks, so this one's may not be real."]}, "run_times": {"this_property": ["r²SCAN relaxation in a fixed cell, 5 runs (16 atoms, 200 k-points, spin-polarised): from 59 s (2 steps) to 3.1 min (4 steps) on 16 vCPUs (Intel Xeon), summing to 9.3 min."]}}